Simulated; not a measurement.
{"step": "Ru(cymene)(chd)* + O* → Ru(cyclo[C(C(CH3)2)CHCHC(CH3)CHCH])(chd)* + OH*", "abbreviations": {"cymene": "p-cymene, C10H14", "chd": "1,3-cyclohexadiene, C6H8"}, "face": "Ru(0001)", "about": "Part of a network of reactions for the thermal atomic layer deposition of Ru on itself. The slab was cut from the crystal at rev-vdW-DF2's lattice (a = 2.711, c = 4.276 Å), and is 6.4 Å thick, with its lowest 50% of atoms held. In rev-vdW-DF2's tests of this slab with Cl, CO and an adatom, a finer k-mesh than the energies' moved an energy of adsorption by up to 0.01 eV (0.5%), a wider cell (where the site was the same) by 0.01 eV (0.6%), and more held layers by 0.07 eV (3.3%), where the percentages are of those energies' mean size.", "method": "Plane-wave PAW DFT in our DFT code. rev-vdW-DF2 made the structures and vibrations, from starts that learned potentials proposed, and r²SCAN+rVV10, optB88-vdW and RPBE are single points on those structures. optB88-vdW is close kin to rev-vdW-DF2, so their agreement shows little, and RPBE has no dispersion, so it binds large fragments too weakly. A star marks what is adsorbed. Each fragment is alone in its cell on a clean face, where a film that grows is crowded and rough. Energies are electronic, with no zero-point energy unless they say so. The slab is Ru100, with its lowest 50 atoms held, in a cell of 1.59 nm² by 27.5 Å, with a dipole correction. Its k-mesh is 2×2 shifted for structures and 3×3 shifted for energies, which are extrapolated from a Gaussian smearing of 0.2 eV. Each energy had a search for lower electronic states. rev-vdW-DF2's also tested for a magnet, and the other methods have spin only where it found one. Wavenumbers are with the slab held still, so by the reduced mass the stretch of a bond to one of its atoms is too low, by up to about half where that atom is much the lighter. Reactants and products are each at their lowest found, and apart, from runs that aren't among those timed here. For a metal complex that any cycle doses, a whole silane, H2, O2, O3 and N2O, that is only among the forms in which it lands from the gas. Atoms count as bonded within 1.22 times the sum of their covalent radii plus 0.1 Å, and hollows of different stacking aren't told apart.", "search": "The learned potential PET-MAD began 18 scans and 40 guesses with the bonds half made, and refined the lowest, which it also tried at 24 other places. Another learned potential climbed from 32 copies of the lowest tops. DFT tried 3 of the lowest paths, and a lower one may exist. Moves between sites and conformers are taken to be faster than the step. One calculator jumped between all these structures, which is the likely cause of any warning on its trajectory's energy.", "known_errors": ["Against 15 barriers of small molecules on Ru, Rh, Ir and NiAl, derived from measurements (three are those of functionals that match molecular beams, one of them RPBE), the mean absolute error was 0.41 eV (46% of the mean size) in rev-vdW-DF2, 0.50 (55%) in r²SCAN+rVV10, 0.35 (39%) in optB88-vdW and 0.16 (18%) in RPBE. On average rev-vdW-DF2 put the 7 from the gas 0.56 eV (77%) too low, the 5 splittings on the surface 0.29 eV (31%) too low and the 3 recombinations 0.28 eV (22%) too high. In rev-vdW-DF2, 29 differences between them of over 0.2 eV (0.87 on average) were 58% off, and 86% had the right sign. So rev-vdW-DF2 missed our pass mark (0.2 eV and 25%, with differences under 50% off and 85% right in sign). RPBE met it. Trends between faces are barely tested. No measured case had a halogen, a precursor or a large ligand, or was on Mo or a silicide.", "In all 26 whole reactions that were checked against tabulated enthalpies (of metal halides, carbonyls and RuO₄), all four methods put the way from the gaseous precursor to the film too far uphill, by a mean 1.6 to 1.9 eV a molecule (47% to 57% of the mean size). Their spread doesn't show this error, and how it's shared among the steps is unknown.", "A random 162 steps were searched again on PET-MAD alone, about three times as hard and from another seed. In rev-vdW-DF2 its top was over 0.1 eV lower (about 14% of a typical barrier) in 24, and that much higher in 11. Only 10 of the lower ones were converged saddles that lead to the products, and those were at most 0.5 eV lower.", "As a test of the program alone, VASP made r²SCAN+rVV10 single points on the same structures for 1099 steps of smaller fragments without spin. Its barriers differed from our DFT code's by a mean 0.004 eV (0.6% of their mean size), and by at most 0.03."], "outcome": "The top is a saddle that was converged on DFT's forces, with a negative curvature along its mode. DFT relaxations from its two sides gave the structures before and after it. Those could stop at 0.05 eV/Å, so either may be a shelf and no true minimum.", "top_above_the_reactants_eV": {"rev-vdW-DF2": 1.41, "r²SCAN+rVV10": 1.54, "optB88-vdW": 1.49, "RPBE": 1.62, "range": "0.21 eV, 14% of their mean size (0.13 eV without RPBE)"}, "reaction_energy_eV": {"rev-vdW-DF2": -1.79, "r²SCAN+rVV10": -2.01, "optB88-vdW": -1.61, "RPBE": -0.56, "range": "1.45 eV, 97% of their mean size (0.40 eV without RPBE)", "signs": "agree"}, "rates": {"about": "By transition-state theory, at kT/h over the highest in free energy of the top and the two sides, with no tunnelling, diffusion or count of equivalent paths. Where two fragments meet, a constant is per site, and is to be multiplied by both coverages. The adsorbate's atoms vibrate harmonically on a rigid slab, with imaginary modes and those under 50 cm⁻¹ raised to that, which understates the entropy of what is loosely bound.", "°C": [200, 300, 400], "forward": {"rev-vdW-DF2_zero_point_change_to_the_top_eV": -0.15, "rev-vdW-DF2_prefactor_over_the_top_at_300_°C_per_s": "5.9e+12", "log10_rate_constant_per_s": {"rev-vdW-DF2": [-0.7, 1.7, 3.4], "r²SCAN+rVV10": [-2.0, 0.6, 2.5], "optB88-vdW": [-1.5, 1.1, 2.9], "RPBE": [-3.0, -0.2, 1.8], "range": [2.3, 1.9, 1.6], "range_without_RPBE": [1.3, 1.1, 0.9]}}, "backward": {"rev-vdW-DF2_zero_point_change_to_the_top_eV": -0.02, "rev-vdW-DF2_prefactor_over_the_top_at_300_°C_per_s": "8.8e+13", "log10_rate_constant_per_s": {"rev-vdW-DF2": [-20.0, -14.0, -9.9], "r²SCAN+rVV10": [-23.7, -17.1, -12.4], "optB88-vdW": [-18.8, -13.1, -9.0], "RPBE": [-9.1, -5.1, -2.2], "range": [14.6, 12.0, 10.2], "range_without_RPBE": [4.9, 4.0, 3.4]}}}, "in_rev-vdW-DF2": {"apart": {"Ru(cymene)(chd)*": "C to 1 Ru (×3); H to 1 Ru", "O*": "O to 3 Ru", "Ru(cyclo[C(C(CH3)2)CHCHC(CH3)CHCH])(chd)*": "Ru to 4 Ru; C to 1 Ru (×8); C to 2 Ru; H to 1 Ru", "OH*": "O to 3 Ru"}, "along_the_path": {"before": {"eV_against_the_top_on_the_structures_mesh": -1.07, "parting_C12–H13_Å": 1.15, "forming_H13–O40_Å": 2.75, "bonded": "C to 1 Ru (×3); H to 1 Ru; O to 3 Ru"}, "top": {"eV_against_the_top_on_the_structures_mesh": 0.0, "parting_C12–H13_Å": 1.49, "forming_H13–O40_Å": 1.35, "bonded": "C to 1 Ru (×4); H to 1 Ru; O to 2 Ru"}, "after": {"eV_against_the_top_on_the_structures_mesh": -1.05, "parting_C12–H13_Å": 3.65, "forming_H13–O40_Å": 0.97, "bonded": "C to 1 Ru (×4); O to 3 Ru"}}, "at_the_top": {"bonds_to_the_slab_Å": {"C6–Ru(s)": [2.28], "C9–Ru(s)": [2.23], "C12–Ru(s)": [2.44], "H13–Ru(s)": [1.94], "C22–Ru(s)": [2.23], "O40–Ru(s)": [2.03, 2.03]}, "own_bonds_Å": {"Ru1–C6": 2.29, "C2–C6": 1.52, "Ru1–C7": 2.26, "C6–C7": 1.46, "Ru1–C9": 2.3, "C7–C9": 1.46, "Ru1–C11": 2.28, "C9–C11": 1.47, "C11–C12": 1.5, "C12–C14": 1.53, "C12–C18": 1.54, "Ru1–C22": 2.3, "C11–C22": 1.47, "Ru1–C24": 2.27, "C6–C24": 1.46, "C22–C24": 1.47, "Ru1–C26": 2.14, "Ru1–C28": 2.14, "C26–C28": 1.43, "Ru1–C30": 2.15, "C28–C30": 1.43, "C30–C32": 1.52, "C32–C35": 1.54, "Ru1–C38": 2.15, "C26–C38": 1.44, "C35–C38": 1.52}, "bader_charge_e": -0.87, "bader_charges_e": {"Ru1": 0.62, "C2": 0.03, "C6": -0.14, "C7": -0.15, "C9": -0.18, "C11": -0.08, "C12": -0.14, "C14": 0.02, "C18": 0.02, "C22": -0.19, "C24": -0.15, "C26": -0.1, "C28": -0.1, "C30": -0.1, "C32": 0.06, "C35": 0.06, "C38": -0.1, "O40": -0.91}, "work_function_eV": {"clean": 5.29, "with_it": 4.11}, "d_band_centre_of_the_bonded_atoms_when_clean_eV": -1.46, "largest_move_of_a_slab_atom_Å": 0.08, "wavenumbers_cm-1": "1473i 42 46 49 59 76 89 99 119 148 154 158 182 204 219 229 240 249 260 266 273 274 311 332 350 366 371 386 417 424 432 450 470 483 514 518 551 561 563 608 633 721 777 781 790 814 830 841 848 851 853 861 888 902 916 917 933 974 986 989 996 1005 1012 1019 1027 1033 1050 1086 1095 1114 1122 1124 1157 1158 1211 1220 1237 1248 1253 1266 1296 1308 1332 1334 1336 1354 1375 1377 1382 1387 1410 1412 1417 1424 1427 1430 1442 1444 1453 2851 2884 2896 2902 2909 2914 2946 2960 2963 2966 2992 2997 2999 3020 3022 3027 3031 3064 3077 3084 3086", "structure_Å": "Ru1 0.00 0.00 4.03; C2 2.53 -1.51 2.81; H3 3.45 -1.00 2.47; H4 2.56 -1.56 3.91; H5 2.55 -2.54 2.43; C6 1.30 -0.78 2.31; C7 0.00 -1.43 2.28; H8 -0.04 -2.51 2.46; C9 -1.27 -0.70 2.24; H10 -2.16 -1.26 2.54; C11 -1.30 0.76 2.32; C12 -2.58 1.52 2.52; H13 -3.64 2.11 1.65; C14 -2.35 2.86 3.23; H15 -3.31 3.36 3.41; H16 -1.74 3.56 2.63; H17 -1.84 2.70 4.19; C18 -3.62 0.68 3.26; H19 -3.21 0.34 4.23; H20 -3.95 -0.20 2.69; H21 -4.52 1.28 3.45; C22 0.00 1.45 2.24; H23 0.07 2.49 2.54; C24 1.25 0.68 2.26; H25 2.18 1.24 2.45; C26 -0.26 0.98 5.91; H27 -0.78 1.93 6.00; C28 -0.97 -0.26 5.91; H29 -2.06 -0.29 6.00; C30 -0.16 -1.41 5.64; H31 -0.69 -2.35 5.44; C32 1.19 -1.56 6.33; H33 1.04 -1.92 7.36; H34 1.76 -2.36 5.82; C35 1.96 -0.23 6.31; H36 2.92 -0.34 5.78; H37 2.22 0.09 7.34; C38 1.14 0.86 5.64; H39 1.68 1.79 5.43; O40 -4.80 2.78 1.54; Ru(s) 1.41 -0.81 0.03; Ru(s) -1.33 -0.83 0.01; Ru(s) -2.66 1.54 0.08; Ru(s) 0.06 1.58 0.01; Ru(s) -4.06 3.93 0.04; Ru(s) -5.43 1.56 0.04"}}, "notes": ["Ru(cymene)(chd)* is taken as it lands from the gas, with no full bond from its Ru to the slab. A form with one may be much lower, and may be the one in which it lands on another face.", "Whatever has over nine atoms other than H is in a wider cell than the rest. Each energy is taken against its own cell's clean slab."], "doubts": ["Some of these results are doubtful; see the notes after them."], "notes_on_the_results": {"doubts": ["Ru(cyclo[C(C(CH3)2)CHCHC(CH3)CHCH])(chd)* has a ring that lies on the slab, and holds its Ru by only one carbon, so it's well on the way to splitting."]}, "run_times": ["a search for a fragment's poses with the learned potential PET-MAD (139 atoms): 688 s on 16 vCPUs (AMD EPYC).", "a search for a step's saddles with the learned potential PET-MAD (140 atoms): 2,941 s on 16 vCPUs (AMD EPYC).", "rev-vdW-DF2 search for a saddle and its ends in our DFT code, with the learned potential PET-MAD choosing the steps (140 atoms): 4,300 s on 16 vCPUs (AMD EPYC).", "rev-vdW-DF2 relaxation of a slab in our DFT code (100 atoms): 82 s on 16 vCPUs (AMD EPYC).", "rev-vdW-DF2 single point on a slab in our DFT code, with a search for lower electronic states, 3 runs (100 to 140 atoms): 43 to 1,180 s each on 16 vCPUs (AMD EPYC).", "r²SCAN+rVV10 single point on a slab in our DFT code, with a search for lower electronic states, 2 runs (100 to 140 atoms): 330 to 1,011 s each on 16 vCPUs (AMD EPYC, Intel Xeon).", "optB88-vdW single point on a slab in our DFT code, with a search for lower electronic states, 2 runs (100 to 140 atoms): 94 to 214 s each on 16 vCPUs (AMD EPYC).", "RPBE single point on a slab in our DFT code, with a search for lower electronic states, 2 runs (100 to 140 atoms): 73 to 130 s each on 16 vCPUs (AMD EPYC).", "searches for saddles and their ends with a learned potential, and not DFT (140 atoms): 22 s on one shared H100.", "rev-vdW-DF2 force constants of an adsorbate by finite differences in our DFT code, 7 runs (140 atoms): 1,595 to 2,205 s each on 16 vCPUs (AMD EPYC)."]}